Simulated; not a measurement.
{"formula": "K3HSe2O8", "space_group": "C2/c", "property": "surface energy and band edges", "of": {"face": "(0 0 1)", "termination": "half a plane of K, with K at 0.96 Å and 2 O at 1.24 Å beneath it as cut"}, "method": {"name": "r²SCAN on a slab, with HSE06 for the band edges that are marked so", "program": "dft", "known_error": "In our tests on ten faces, ionisation energies were on average 0.4 eV off in HSE06 and 0.8 in r²SCAN, and up to 1.1 and 1.7 too low (MgO), and seven faces' affinities 0.3 and 0.4 eV off on average, and up to 0.9 and 1.2; the surface energy is untested."}, "notes": ["The band edges are the crystal's own, and leave out the face's states in the gap.", "The cut leaves half of one plane on each side, and a face that ends in a whole plane can have very different values.", "The slab is bare and stoichiometric. A learned potential (PET-OMat) chose its cut and starting positions, from which r²SCAN relaxed it, with its middle held. A reconstruction may have been missed.", "The remaining notes are on the crystal's structure and ground state.", "The gap in r²SCAN is typically 20 to 30% too narrow, by our tests."], "values": {"surface_energy_J_per_m2": 0.3, "ionisation_energy_eV": 6.02, "electron_affinity_eV": 1.37, "ionisation_energy_hse06_eV": 6.91, "electron_affinity_hse06_eV": 0.98, "gap_at_face_eV": 4.05, "filled_surface_states_above_valence_top_eV": 0.6, "tensile_surface_stress_averaged_over_directions_N_per_m": 0.0, "outer_atoms_move_out_from_slab_middle_A": {"K": -0.21}}, "structure": {"cell": {"a": 14.928, "b": 5.904, "c": 10.088, "beta": 103.78}, "sites": [["K", "4e", 0, 0.2391, 0.25], ["K", "8f", 0.1947, 0.2662, 0.6518], ["H", "4a", 0, 0, 0], ["Se", "8f", 0.1166, 0.2293, 0.9612], ["O", "8f", 0.0015, 0.1739, 0.9364], ["O", "8f", 0.1287, 0.4624, 0.8808], ["O", "8f", 0.155, 0.2506, 0.1267], ["O", "8f", 0.1592, 0.0082, 0.9001]], "relaxed_in": "r²SCAN", "starting_structure": "a measured one from the Crystallography Open Database", "slab": {"atoms": 168, "thickness_A": 29.4, "surface_cell": {"a": 5.9, "b": 14.93, "gamma": 90.0}}}, "ground_state": {"method": "r²SCAN", "program": "dft", "energy_above_hull_meV_per_atom": 0, "magnetic_order": "none"}, "notes_on_the_results": {"notes": ["The cut breaks 22.7 K–O (2.71 to 3.08 Å) bonds per nm², besides 2.3 K–O (3.19 Å) contacts, for the two new faces together.", "Another cut of this face gives 0.28 J/m², as the mean of its two sides."]}, "run_times": {"this_property": ["The learned potential PET-OMat, first guess at the structure, which DFT may not use (28 atoms): 13 s on 4 vCPUs (AMD EPYC).", "The learned potential PET-OMat, screening and relaxations of candidate slabs, 4 runs: from 4.3 min (at most 200 atoms, 1 face) to 18 min (at most 128 atoms, 14 faces) on 16 vCPUs, summing to 36 min.", "r²SCAN relaxation in a fixed cell, 8 runs (cell with vacuum): from 27 s (56 atoms, 6 k-points, 6 steps) to 3.1 min (168 atoms, 6 k-points, 10 steps) on 16 vCPUs (AMD EPYC), summing to 14 min.", "r²SCAN single point, 16 runs: from 11 s (56 atoms, 24 k-points) to 2.1 min (168 atoms, 6 k-points, cell with vacuum) on 16 vCPUs, summing to 14 min.", "r²SCAN single point (28 atoms, 32 k-points): 22 s on 4 vCPUs (Intel Xeon).", "r²SCAN single point with band energies, 4 runs (cell with vacuum): from 61 s (84 atoms, 8 k-points, bands at 18 k-points) to 5.0 min (168 atoms, 6 k-points, bands at 17 k-points) on 16 vCPUs, summing to 13 min.", "r²SCAN single point with band energies, 2 runs (28 atoms, bands at 1 k-point): 6 s (15 k-points) and 25 s (24 k-points) on 4 vCPUs.", "HSE06 single point, 5 runs: from 11 s (28 atoms, 15 k-points) to 5.7 min (112 atoms, 4 k-points, cell with vacuum) on 16 vCPUs (AMD EPYC), summing to 14 min.", "Together these used 24 vCPU-hours.", "These runs were for 4 cuts of its faces together."]}}